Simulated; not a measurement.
{"formula": "RbBaScSi3O9", "space_group": "P2_1/c", "property": "point defect", "of": {"defect": "interstitial H"}, "method": {"name": "HSE06 supercell at one k-point, with the atoms held where r²SCAN left them after a search in PBEsol, and corrected for its size", "program": "VASP 6.6.1, with our DFT code for the band gap and the permittivities, and pydefect 0.10.1 for the correction", "known_error": "Hydrogen's levels were 0.09 eV from measured ones on average in eight semiconductors, though in wide gaps it came out deep where a shallow state is also seen."}, "notes": ["Charges from +1 to −1 were calculated, in a supercell of 120 atoms whose images lie 12.4 Å apart. There, at one mean-value k-point, away from Γ, VASP relaxed eleven defect structures with PBEsol, and then, with r²SCAN, the best at each charge that the defect held. A relaxation stops, often at its first step in the second functional, once it is predicted to gain under 4 meV more in the first or 8 meV in the second, and that gain is counted. One that runs out of steps may have up to 50 meV left. The size correction (after Kumagai and Oba) uses a static permittivity of 8.5 to 10.1 by axis.", "Only its likeliest places were calculated, so a lower one may have been missed. Only the nearest neighbours are listed, so longer bonds may be left out.", "The remaining notes are on the crystal's structure and ground state.", "The gap in r²SCAN is typically 20 to 30% too narrow, by our tests."], "caution": "Some of these results are doubtful; see the notes after them.", "values": {"host_band_gap_eV": 6.5, "stable_charges": [1, -1], "transition_levels": [{"charges": "+1/-1", "above_valence_band_eV": 4.32, "below_conduction_band_eV": 2.18}]}, "structure": {"cell": {"a": 6.97, "b": 10.226, "c": 13.758, "beta": 120.36}, "sites": [["Rb", "4e", 0.1648, 0.0537, 0.4207], ["Ba", "4e", 0.1711, 0.0588, 0.9122], ["Sc", "4e", 0.4777, 0.5039, 0.7343], ["Si", "4e", 0.1155, 0.2482, 0.6229], ["Si", "4e", 0.2503, 0.7465, 0.816], ["Si", "4e", 0.3698, 0.7357, 0.058], ["O", "4e", 0.0092, 0.2478, 0.2067], ["O", "4e", 0.0998, 0.7149, 0.0048], ["O", "4e", 0.1939, 0.1072, 0.1107], ["O", "4e", 0.2408, 0.6297, 0.7364], ["O", "4e", 0.2793, 0.1275, 0.6536], ["O", "4e", 0.3014, 0.6069, 0.295], ["O", "4e", 0.4097, 0.706, 0.9498], ["O", "4e", 0.44, 0.6132, 0.5899], ["O", "4e", 0.4945, 0.1252, 0.352]], "relaxed_in": "r²SCAN", "starting_structure": "a measured one from the Crystallography Open Database"}, "ground_state": {"method": "r²SCAN", "program": "our DFT code", "energy_above_hull_meV_per_atom": 0, "magnetic_order": "none"}, "notes_on_the_results": {"notes": ["VASP then ran HSE06 on three of the defect's structures and on the perfect cell, with the atoms held. Those are the states that were stable in r²SCAN or might become so, and the hybrid hasn't tested any other charge. The valence-band top is the perfect cell's highest level, moved by r²SCAN's step from its k-point to the true top, and the gap of 6.5 eV is HSE06's by our DFT code.", "As the Fermi level rises through the gap, the defect's charge goes from +1 to −1. (+1/−1) lies 4.32 eV above the valence-band top and 2.18 eV below the conduction-band bottom. It takes more than one electron at once (negative U), and there the charge 0 lies 1.19 eV higher.", "Counting from the valence-band top, the study from r²SCAN's energies, in the same gap, has (+1/−1) at 4.24 eV.", "At a charge of +1, it has 1 O at 0.99 Å. At a charge of −1, it has 1 Si at 1.59 Å.", "HSE06 often makes so wide a gap too narrow, by a few tenths of an eV or, in the widest, by over 2 eV, so levels may lie further from one edge or both than is given, and one just inside the true gap may be missed."]}, "run_times": {"this_property": ["Our DFT code, r²SCAN single point (60 atoms, 12 k-points): 15 s on 16 vCPUs (Intel Xeon).", "Our DFT code, HSE06 single point with band energies (60 atoms, 8 k-points, bands at 1 k-point): 5.2 min on 32 vCPUs (Intel Xeon).", "Our DFT code, r²SCAN single point with band energies (60 atoms, 36 k-points, bands at 4 k-points): 16 s on 16 vCPUs (AMD EPYC).", "Our DFT code, r²SCAN DFPT Γ-point phonons, permittivity and Born charges with their ground state (60 atoms, 12 k-points, further k-points of its own for the field's response): 4.9 min on 16 vCPUs (Intel Xeon).", "pydefect, finite-size charge corrections, 13 runs: 2 to 3 s each on 4 vCPUs, summing to 28 s.", "Its runs, timed or not, include those on the perfect crystal, and the semilocal search for the defect's structures."]}}